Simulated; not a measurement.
{"step": "CH3C(CH2)NC(CH3)NC(CH2)CH2* + O* → CH3C(CH)NC(CH3)NC(CH2)CH2* + OH*", "face": "Cu(111)", "about": "Part of a network of reactions for the thermal atomic layer deposition of Cu on itself. The slab was cut from the crystal at rev-vdW-DF2's lattice (a = 3.608 Å), and is 6.2 Å thick, with its lowest 50% of atoms held. In rev-vdW-DF2's tests of this slab with Cl, CO and an adatom, a finer k-mesh than the energies' moved an energy of adsorption by up to 0.02 eV (1.4%), a wider cell (where the site was the same) by 0.03 eV (2.2%), and more held layers by 0.04 eV (3.0%), where the percentages are of those energies' mean size.", "method": "Plane-wave PAW DFT in our DFT code. rev-vdW-DF2 made the structures and vibrations, from starts that learned potentials proposed, and r²SCAN+rVV10, optB88-vdW and RPBE are single points on those structures. optB88-vdW is close kin to rev-vdW-DF2, so their agreement shows little, and RPBE has no dispersion, so it binds large fragments too weakly. A star marks what is adsorbed. Each fragment is alone in its cell on a clean face, where a film that grows is crowded and rough. Energies are electronic, with no zero-point energy unless they say so. The slab is Cu100, with its lowest 50 atoms held, in a cell of 1.41 nm² by 25 Å, with a dipole correction. Its k-mesh is 2×2 shifted for structures and 3×3 shifted for energies, which are extrapolated from a Gaussian smearing of 0.2 eV. Each energy had a search for lower electronic states. rev-vdW-DF2's also tested for a magnet, and the other methods have spin only where it found one. Wavenumbers are with the slab held still, so by the reduced mass the stretch of a bond to one of its atoms is too low, by up to about half where that atom is much the lighter. Reactants and products are each at their lowest found, and apart, from runs that aren't among those timed here. Atoms count as bonded within 1.22 times the sum of their covalent radii plus 0.1 Å, and hollows of different stacking aren't told apart.", "search": "The learned potential PET-MAD began 18 scans and 40 guesses with the bonds half made, and refined the lowest, which it also tried at 24 other places. Another learned potential climbed from 32 copies of the lowest tops. DFT tried 4 of the lowest paths, and a lower one may exist. Moves between sites and conformers are taken to be faster than the step. One calculator jumped between all these structures, which is the likely cause of any warning on its trajectory's energy.", "known_errors": ["Against 15 barriers of small molecules on Ru, Rh, Ir and NiAl, derived from measurements (three are those of functionals that match molecular beams, one of them RPBE), the mean absolute error was 0.41 eV (46% of the mean size) in rev-vdW-DF2, 0.50 (55%) in r²SCAN+rVV10, 0.35 (39%) in optB88-vdW and 0.16 (18%) in RPBE. On average rev-vdW-DF2 put the 7 from the gas 0.56 eV (77%) too low, the 5 splittings on the surface 0.29 eV (31%) too low and the 3 recombinations 0.28 eV (22%) too high. In rev-vdW-DF2, 29 differences between them of over 0.2 eV (0.87 on average) were 58% off, and 86% had the right sign. So rev-vdW-DF2 missed our pass mark (0.2 eV and 25%, with differences under 50% off and 85% right in sign). RPBE met it. Trends between faces are barely tested. No measured case had a halogen, a precursor or a large ligand, or was on Mo or a silicide.", "A random 162 steps were searched again on PET-MAD alone, about three times as hard and from another seed. In rev-vdW-DF2 its top was over 0.1 eV lower (about 14% of a typical barrier) in 24, and that much higher in 11. Only 10 of the lower ones were converged saddles that lead to the products, and those were at most 0.5 eV lower.", "As a test of the program alone, VASP made r²SCAN+rVV10 single points on the same structures for 1099 steps of smaller fragments without spin. Its barriers differed from our DFT code's by a mean 0.004 eV (0.6% of their mean size), and by at most 0.03."], "outcome": "The top is a saddle that was converged on DFT's forces, with a negative curvature along its mode. DFT relaxations from its two sides gave the structures before and after it. Those could stop at 0.05 eV/Å, so either may be a shelf and no true minimum.", "top_above_the_reactants_eV": {"rev-vdW-DF2": 0.73, "r²SCAN+rVV10": 0.78, "optB88-vdW": 0.81, "RPBE": 0.72, "range": "0.09 eV, 12% of their mean size (0.08 eV without RPBE)"}, "reaction_energy_eV": {"rev-vdW-DF2": -0.17, "r²SCAN+rVV10": -0.25, "optB88-vdW": -0.1, "RPBE": -0.2, "range": "0.15 eV, 83% of their mean size (0.15 eV without RPBE)", "signs": "agree"}, "rates": {"about": "By transition-state theory, at kT/h over the highest in free energy of the top and the two sides, with no tunnelling, diffusion or count of equivalent paths. Where two fragments meet, a constant is per site, and is to be multiplied by both coverages. The adsorbate's atoms vibrate harmonically on a rigid slab, with imaginary modes and those under 50 cm⁻¹ raised to that, which understates the entropy of what is loosely bound.", "°C": [200, 300, 400], "forward": {"rev-vdW-DF2_zero_point_change_to_the_top_eV": -0.13, "rev-vdW-DF2_prefactor_over_the_top_at_300_°C_per_s": "3.9e+12", "log10_rate_constant_per_s": {"rev-vdW-DF2": [6.2, 7.4, 8.2], "r²SCAN+rVV10": [5.7, 6.9, 7.8], "optB88-vdW": [5.4, 6.7, 7.6], "RPBE": [6.3, 7.4, 8.2], "range": [0.9, 0.7, 0.6], "range_without_RPBE": [0.8, 0.7, 0.6]}}, "backward": {"rev-vdW-DF2_zero_point_change_to_the_top_eV": -0.12, "rev-vdW-DF2_prefactor_over_the_top_at_300_°C_per_s": "6.1e+12", "log10_rate_constant_per_s": {"rev-vdW-DF2": [4.5, 5.9, 7.0], "r²SCAN+rVV10": [3.2, 4.8, 6.0], "optB88-vdW": [4.4, 5.9, 6.9], "RPBE": [4.3, 5.8, 6.8], "range": [1.3, 1.1, 1.0], "range_without_RPBE": [1.3, 1.1, 1.0]}}}, "in_rev-vdW-DF2": {"apart": {"CH3C(CH2)NC(CH3)NC(CH2)CH2*": "C to 1 Cu (×3); N to 1 Cu (×2)", "O*": "O to 3 Cu", "CH3C(CH)NC(CH3)NC(CH2)CH2*": "C to 2 Cu; N to 1 Cu (×2); C to 1 Cu (×2)", "OH*": "O to 3 Cu"}, "along_the_path": {"before": {"eV_against_the_top_on_the_structures_mesh": -0.72, "parting_C16–H18_Å": 1.09, "forming_H18–O23_Å": 2.5, "bonded": "C to 1 Cu (×3); N to 1 Cu (×2); O to 3 Cu"}, "top": {"eV_against_the_top_on_the_structures_mesh": 0.0, "parting_C16–H18_Å": 1.37, "forming_H18–O23_Å": 1.31, "bonded": "C to 1 Cu (×2); N to 1 Cu (×2); C to 2 Cu; O to 2 Cu"}, "after": {"eV_against_the_top_on_the_structures_mesh": -0.73, "parting_C16–H18_Å": 2.53, "forming_H18–O23_Å": 0.98, "bonded": "C to 1 Cu (×2); N to 1 Cu (×2); C to 2 Cu; O to 2 Cu"}}, "at_the_top": {"bonds_to_the_slab_Å": {"C1–Cu(s)": [2.15], "C5–Cu(s)": [2.11], "N8–Cu(s)": [1.95], "N14–Cu(s)": [2.0], "C16–Cu(s)": [2.11, 2.34], "O23–Cu(s)": [1.91, 1.92]}, "own_bonds_Å": {"C1–C4": 1.41, "C4–C5": 1.43, "C4–N8": 1.42, "N8–C9": 1.32, "C9–C10": 1.5, "C9–N14": 1.36, "N14–C15": 1.37, "C15–C16": 1.41, "C16–H18": 1.37, "C15–C19": 1.51}, "bader_charge_e": -1.56, "bader_charges_e": {"C1": -0.16, "C4": 0.31, "C5": -0.16, "N8": -1.18, "C9": 1.04, "C10": 0.02, "N14": -1.17, "C15": 0.43, "C16": -0.39, "C19": 0.02, "O23": -1.01}, "work_function_eV": {"clean": 5.04, "with_it": 3.98}, "d_band_centre_of_the_bonded_atoms_when_clean_eV": -2.45, "largest_move_of_a_slab_atom_Å": 0.17, "wavenumbers_cm-1": "1370i 55 77 90 105 116 130 153 183 202 232 246 253 273 290 318 355 362 402 470 496 512 522 549 581 626 648 700 725 762 802 816 829 865 951 972 984 996 1005 1012 1038 1103 1238 1247 1261 1296 1301 1348 1351 1378 1389 1420 1427 1429 1436 1437 1445 1509 2944 2960 3005 3009 3009 3024 3028 3036 3047 3091 3113", "structure_Å": "C1 0.00 0.00 2.27; H2 0.01 -1.02 2.66; H3 -0.90 0.58 2.47; C4 1.23 0.69 2.20; C5 2.52 0.07 2.21; H6 2.55 -0.95 2.61; H7 3.35 0.71 2.51; N8 1.20 2.07 1.86; C9 0.81 3.08 2.62; C10 0.56 2.89 4.09; H11 1.46 3.15 4.68; H12 0.32 1.84 4.30; H13 -0.27 3.52 4.43; N14 0.59 4.25 1.98; C15 0.65 5.51 2.53; C16 -0.05 6.55 1.89; H17 0.05 7.51 2.41; H18 -1.35 6.12 1.75; C19 1.48 5.79 3.75; H20 2.39 5.16 3.77; H21 0.92 5.60 4.68; H22 1.79 6.84 3.76; O23 -2.51 5.65 1.37; Cu(s) 0.12 -0.15 0.13; Cu(s) 2.82 -0.11 0.13; Cu(s) 1.55 2.18 -0.05; Cu(s) 0.23 4.29 0.01; Cu(s) -0.98 6.62 0.00; Cu(s) 1.48 6.60 0.13; Cu(s) -2.36 4.25 0.09; Cu(s) -3.64 6.59 0.13"}}, "notes": ["Whatever has over nine atoms other than H is in a wider cell than the rest. Each energy is taken against its own cell's clean slab."], "run_times": ["a search for a fragment's poses with the learned potential PET-MAD (122 atoms): 1,323 s on 16 vCPUs (Intel Xeon).", "a search for a step's saddles with the learned potential PET-MAD (123 atoms): 3,678 s on 16 vCPUs (AMD EPYC).", "rev-vdW-DF2 search for a saddle and its ends in our DFT code, with the learned potential PET-MAD choosing the steps, 2 runs (123 atoms): 952 to 2,806 s each on 16 vCPUs (AMD EPYC, Intel Xeon).", "rev-vdW-DF2 relaxation of a slab in our DFT code (100 atoms): 52 s on 16 vCPUs (AMD EPYC).", "rev-vdW-DF2 single point on a slab in our DFT code, with a search for lower electronic states, 2 runs (100 atoms): 39 to 812 s each on 16 vCPUs (AMD EPYC, Intel Xeon).", "r²SCAN+rVV10 single point on a slab in our DFT code, with a search for lower electronic states, 2 runs (100 to 123 atoms): 264 to 713 s each on 16 vCPUs (AMD EPYC, Intel Xeon).", "optB88-vdW single point on a slab in our DFT code, with a search for lower electronic states, 2 runs (100 to 123 atoms): 194 to 239 s each on 16 vCPUs (Intel Xeon).", "RPBE single point on a slab in our DFT code, with a search for lower electronic states, 2 runs (100 to 123 atoms): 98 to 118 s each on 16 vCPUs (AMD EPYC, Intel Xeon).", "searches for saddles and their ends with a learned potential, and not DFT (123 atoms): 24 s on one shared H100.", "a run of our DFT code that needed more memory (123 atoms): 2,621 s on 16 vCPUs (AMD EPYC).", "rev-vdW-DF2 single point on a slab in our DFT code, with a search for lower electronic states (123 atoms): 1,098 s on 32 vCPUs (Intel Xeon).", "rev-vdW-DF2 force constants of an adsorbate by finite differences in our DFT code, 4 runs (123 atoms): 1,238 to 1,577 s each on 16 vCPUs (AMD EPYC)."]}